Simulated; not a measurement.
{"formula": "Ca3PN", "space_group": "Pm-3m", "property": "surface energy and band edges", "of": {"face": "(2 1 0)", "terminations": ["CaP, with Ca2N at 1.05 Å beneath it as cut", "Ca2N, with CaP at 1.05 Å beneath it as cut"]}, "method": {"name": "r²SCAN on a slab, with HSE06 for the band edges that are marked so", "program": "dft", "known_error": "We haven't tested such a face's values against measurement."}, "notes": ["The surface stress is rough: in our test on one face of a metal, it went from 0.8 to 1.9 N/m with the mesh and the thickness.", "The cut breaks 20.3 Ca–P (3.32 Å) and 6.1 Ca–N (2.35 Å) bonds per nm², for the two new faces together.", "The slab's two sides differ, so its energy and stress are their means, and any pair of numbers is in the order of the terminations.", "The slab is bare and stoichiometric. A learned potential (PET-OMat) chose its cut and starting positions, from which r²SCAN relaxed it, with its middle held. A reconstruction may have been missed.", "The remaining notes are on the crystal's structure and ground state.", "A real form can lie above another if it is made at high pressure or temperature. DFT can also misrank two forms, as r²SCAN puts rutile above anatase, and hcp Co above bcc.", "The gap in r²SCAN is typically 20 to 30% too narrow, by our tests."], "caution": "Some of these results are doubtful; see the notes after them.", "values": {"mean_surface_energy_J_per_m2": 1.07, "ionisation_energy_eV": null, "electron_affinity_eV": null, "mean_tensile_surface_stress_averaged_over_directions_N_per_m": 0.9, "outer_atoms_move_out_from_slab_middle_A": [{"Ca": -0.56, "P": -0.48}, {"Ca": {"least": -0.21, "greatest": 0.35}, "N": -0.02}]}, "structure": {"cell": {"a": 4.699}, "sites": [["Ca", "3c", 0, 0.5, 0.5], ["P", "1a", 0, 0, 0], ["N", "1b", 0.5, 0.5, 0.5]], "relaxed_in": "r²SCAN", "starting_structure": "a calculated one from the Materials Project", "slab": {"atoms": 45, "thickness_A": 18.9, "surface_cell": {"a": 4.7, "b": 10.51, "gamma": 90.0}}}, "ground_state": {"method": "r²SCAN", "program": "dft", "energy_above_hull_meV_per_atom": 28, "magnetic_order": "none"}, "notes_on_the_results": {"notes": ["Once relaxed, the slab seems to have an electric field inside, which tilts its levels from one face to the other. So its levels are unreliable, and aren't given as values.", "The slab has next to no gap, because its faces have states of their own or charge passes between them. Moments or a larger reconstruction could open a gap and lower the energy.", "Another cut of this face, which the learned potential puts about as low or lower, wasn't calculated to the end or failed a check.", "The remaining notes are on the crystal's structure and ground state.", "The crystal lies 28 meV per atom above another structure of this formula, one built by analogy with a form of Ca₃AsN, in space group Pnma."]}, "run_times": {"this_property": ["The learned potential PET-OMat, first guess at the structure, which DFT may not use (5 atoms): 8 s on 4 vCPUs (AMD EPYC).", "The learned potential PET-OMat, screening and relaxations of candidate slabs, 3 runs (at most 128 atoms): from 46 s (1 face) to 2.3 min (7 faces) on 16 vCPUs, summing to 4.1 min.", "r²SCAN relaxation in a fixed cell (25 atoms, 12 k-points, cell with vacuum, 5 steps): 52 s on 4 vCPUs (Intel Xeon 6975P-C).", "r²SCAN single point, 3 runs: from 10 s (5 atoms, 330 k-points) to 1.7 min (25 atoms, 30 k-points, cell with vacuum) on 4 vCPUs (Intel Xeon), summing to 2.2 min.", "r²SCAN relaxation in a fixed cell, 11 runs (cell with vacuum): from 20 s (30 atoms, 8 k-points, 5 steps) to 4.9 min (90 atoms, 16 k-points, 7 steps) on 16 vCPUs (AMD EPYC), summing to 16 min.", "r²SCAN single point, 14 runs: from 21 s (30 atoms, 18 k-points, cell with vacuum) to 4.5 min (90 atoms, 36 k-points, cell with vacuum) on 16 vCPUs (AMD EPYC), summing to 21 min.", "r²SCAN single point, 10 runs: from 6 s (5 atoms, 150 k-points) to 56 s (30 atoms, 18 k-points, cell with vacuum) on 4 vCPUs (AMD EPYC), summing to 3.9 min.", "r²SCAN single point with band energies, 5 runs (cell with vacuum): from 55 s (35 atoms, 30 k-points, bands at 22 k-points) to 5.6 min (90 atoms, 36 k-points, bands at 13 k-points) on 16 vCPUs (AMD EPYC), summing to 13 min.", "r²SCAN single point with band energies, 2 runs (5 atoms, bands at 1 k-point): 5 s (128 k-points) and 5 s (5×5×5 k-mesh) on 4 vCPUs (AMD EPYC).", "HSE06 single point (5 atoms, 128 k-points): 7 s on 16 vCPUs (AMD EPYC).", "HSE06 single point (30 atoms, 10 k-points, cell with vacuum): 1.7 min on 16 vCPUs (AMD EPYC).", "Together these used 15 vCPU-hours.", "These runs were for 6 cuts of its faces together."]}}